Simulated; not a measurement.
{"formula": "Sr2SnTe3", "space_group": "Immm", "property": "phonon spectrum", "method": {"name": "harmonic phonons by finite displacements in r²SCAN+rVV10", "program": "Our DFT code for the forces and phonopy 4.13 for the interpolation, with our own scripts for the force constants and sums", "known_error": "In our tests of r²SCAN, 11 of 136 crystals with a measured structure had an imaginary mode, and in 7 crystals whose lowest mode was at 20i to 73i cm⁻¹, VASP's lay within 9 cm⁻¹ of it."}, "notes": ["The force constants are from frozen waves at 5 distinct wavevectors, on a superlattice that is at least 9 Å across.", "The LO–TO splitting is from Born charges and ε∞ found by perturbation theory in our DFT code with r²SCAN.", "The optical frequencies at Γ are without the shift of the longitudinal modes.", "The zone's boundary is listed only where a wave doubles the cell.", "The dispersion's lines are in the reciprocal axes of the conventional cell, and run from Γ up to the wave that doubles the primitive cell. A point with * is interpolated, which is least sure for the lowest branches, and can make a real mode imaginary. At ζ = 0 the longitudinal modes have their shift for that direction. On a superlattice under 10 Å across, a low mode with * can be off by half or more, as one was in our test of HfVGe.", "A negative frequency is an imaginary one.", "Wavevectors q are in the reciprocal axes of the conventional cell.", "The values leave out spin–orbit coupling.", "The remaining notes are on the crystal's structure and ground state.", "The gap in r²SCAN+rVV10 is typically 20 to 30% too narrow, by our tests."], "caution": "Some of these results are doubtful; see the notes after them.", "structure": {"cell": {"a": 4.647, "b": 6.563, "c": 13.991}, "sites": [["Sr", "4i", 0, 0, 0.333], ["Sn", "2a", 0, 0, 0], ["Te", "2d", 0.5, 0, 0.5], ["Te", "4j", 0.5, 0, 0.1608]], "relaxed_in": "r²SCAN+rVV10", "starting_structure": "a calculated one from the Alexandria database"}, "values": {"has_imaginary_modes": true, "most_imaginary_frequency_cm-1": -59, "most_imaginary_at": "Γ", "highest_frequency_cm-1": 162, "optical_frequencies_at_gamma_cm-1": [-59, 36, 54, 62, 78, 78, 89, 93, 94, 110, 124, 128, 130, 139, 143], "highest_longitudinal_frequency_at_gamma_cm-1": 162, "frequencies_at_zone_boundary_cm-1": {"q = (0, 0, 1)": [-58, 31, 35, 36, 44, 45, 65, 70, 73, 76, 82, 108, 110, 127, 138, 144, 145, 148], "q = (1/2, 0, 1/2)": [-56, 38, 41, 45, 47, 49, 66, 77, 80, 82, 89, 101, 113, 129, 130, 135, 140, 141], "q = (0, 1/2, 1/2)": [39, 49, 51, 54, 55, 74, 81, 89, 91, 97, 105, 105, 109, 118, 126, 131, 143, 146], "q = (1/2, 1/2, 0)": [45, 63, 65, 66, 71, 78, 80, 82, 90, 95, 105, 107, 108, 117, 118, 132, 136, 144]}, "dispersion_cm-1": {"(ζ, 0, 0)": {"ζ = 0": [-59, 0, 0, 0, 54, 62, 62, 78, 89, 92, 93, 94, 110, 128, 130, 139, 143, 159], "ζ = 1/4*": [-58, 28, 40, 50, 57, 59, 67, 69, 80, 81, 86, 93, 110, 128, 131, 139, 142, 153], "ζ = 1/2*": [-56, 39, 42, 46, 50, 57, 58, 74, 78, 83, 89, 104, 106, 129, 134, 134, 140, 141], "ζ = 3/4*": [-57, 37, 37, 49, 50, 56, 61, 73, 77, 80, 101, 106, 116, 125, 128, 133, 139, 142], "ζ = 1": [-58, 31, 35, 36, 44, 45, 65, 70, 73, 76, 82, 108, 110, 127, 138, 144, 145, 148]}, "(0, ζ, 0)": {"ζ = 0": [0, 0, 0, 36, 54, 62, 72, 78, 78, 89, 93, 94, 110, 124, 128, 130, 143, 157], "ζ = 1/4*": [18, 19, 39, 52, 73, 73, 76, 77, 78, 89, 96, 102, 110, 124, 131, 131, 140, 150], "ζ = 1/2*": [33, 33, 42, 68, 75, 77, 80, 80, 91, 93, 104, 105, 109, 123, 125, 126, 143, 148], "ζ = 3/4*": [36, 37, 41, 43, 59, 61, 72, 77, 81, 82, 90, 103, 108, 125, 126, 129, 152, 154], "ζ = 1": [-58, 31, 35, 36, 44, 45, 65, 70, 73, 76, 82, 108, 110, 127, 138, 144, 145, 148]}, "(0, 0, ζ)": {"ζ = 0": [-59, 0, 0, 0, 36, 54, 62, 78, 78, 92, 94, 110, 110, 124, 128, 139, 143, 162], "ζ = 1/4*": [-59, 10, 17, 21, 37, 52, 63, 68, 78, 87, 103, 108, 110, 125, 128, 139, 143, 161], "ζ = 1/2*": [-58, 19, 28, 41, 45, 48, 58, 63, 64, 91, 101, 104, 112, 126, 131, 138, 143, 158], "ζ = 3/4*": [-58, 28, 31, 43, 48, 50, 60, 60, 64, 85, 92, 106, 111, 127, 138, 139, 144, 154], "ζ = 1": [-58, 31, 35, 36, 44, 45, 65, 70, 73, 76, 82, 108, 110, 127, 138, 144, 145, 148]}}, "density_of_states": {"bin_width_cm-1": 10, "percent_of_modes": [0, 0, 1, 3, 8, 9, 10, 10, 11, 7, 7, 4, 11, 9, 7, 1, 0], "percent_imaginary": 2.3}, "mean_frequency_cm-1": null, "zero_point_energy_meV_per_atom": null, "vibrational_entropy_J_per_K_mol_atoms": null, "isochoric_heat_capacity_J_per_K_mol_atoms": null}, "ground_state": {"method": "r²SCAN+rVV10", "program": "our DFT code", "energy_above_hull_meV_per_atom": 38, "magnetic_order": "none"}, "notes_on_the_results": {"notes": ["There are imaginary modes at 3 of the 5 wavevectors that were calculated. The lowest calculated mode is 59i cm⁻¹ at Γ. It has 53% of its kinetic energy on Sn and 47% on Te, and moves the atoms mostly along b. Sn moves furthest. So the crystal would distort at 0 K, unless zero-point motion prevents it. Heat can make such a structure stable, which harmonic phonons can't show.", "The sums over the modes don't count as values, since they need every mode to be real. With every imaginary mode, which is 2.3% of all, taken as a real one of the same size, the sums over the zone give a mean frequency of 89 cm⁻¹, a zero-point energy of 16.6 meV per atom, and at 298 K an entropy of 48.3 and a heat capacity of 24.5 J/(K·mol of atoms)."]}, "run_times": {"this_property": ["Our DFT code, r²SCAN+rVV10 single point, 9 runs (6 atoms, 128 k-points): 14 to 32 s each on 4 vCPUs (AMD EPYC), summing to 3.9 min.", "Our DFT code, r²SCAN+rVV10 single point, 23 runs (12 atoms, 64 k-points): 13 to 19 s each on 16 vCPUs (AMD EPYC), summing to 5.9 min.", "Our DFT code, r²SCAN DFPT permittivity and Born charges with their ground state (6 atoms, 120 k-points, 540-point k-mesh for the density and further k-points of its own for the field's response): 70 s on 16 vCPUs (AMD EPYC).", "phonopy, phonon spectrum and thermal properties from given force constants (6 atoms): 3 s on 4 vCPUs (Intel Xeon).", "phonopy, phonon density of states from given force constants (6 atoms): 1 s on 4 vCPUs (Intel Xeon).", "phonopy, phonon dispersion from given force constants (6 atoms): 1 s on 4 vCPUs (Intel Xeon).", "Together these used 2.2 vCPU-hours."]}}